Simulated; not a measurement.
{"formula": "BaP4Te2", "space_group": "Pnma", "property": "point defect", "of": {"defect": "Se on P's site", "site": ["P", "4c", 0.0967, 0.25, 0.6659]}, "method": {"name": "r²SCAN+rVV10 supercell at one k-point, searched from several starting structures in PBEsol, corrected for its size, and set against HSE06's band edges", "program": "VASP 6.6.1, with our DFT code for the band edges and the permittivity, and pydefect 0.10.1 for the correction"}, "notes": ["Charges from +1 to −1 were calculated, in a supercell of 56 atoms whose images lie 9.6 Å apart. There, at one mean-value k-point, away from Γ, VASP relaxed 13 defect structures with PBEsol, and then, with r²SCAN+rVV10, the best at each charge that the defect held. A relaxation stops, often at its first step in the second functional, once it is predicted to gain under 4 meV more in the first or 8 meV in the second, and that gain is counted. One that runs out of steps may have up to 50 meV left. The size correction (after Kumagai and Oba) uses a static permittivity of 12.2 to 19.5 by axis. Of three sites it is on the one that is lowest at a charge of +1, by 0.39 and 0.46 eV in PBEsol. Its other charges were started only there, and on another site its levels may differ.", "Only the nearest neighbours are listed, so longer bonds may be left out.", "The remaining notes are on the crystal's structure and ground state.", "The gap in r²SCAN+rVV10 is typically 20 to 30% too narrow, by our tests."], "values": {"host_band_gap_eV": 1.7, "stable_charges": [1, -1], "further_charges_may_be_stable": true, "transition_levels": [{"charges": "+1/-1", "above_valence_band_eV": 0.98, "below_conduction_band_eV": 0.73}], "formation_energy_with_fermi_level_at_valence_band_top_eV": {"+1": 0.4, "0": 1.42, "-1": 2.35}, "formation_energy_with_fermi_level_in_mid_gap_eV": 1.25, "growth_for_these_energies": {"favours_the_defect": "most", "chemical_potentials_from_elements_at_0_K_eV": {"Se": -0.53, "P": 0.0}, "in_equilibrium_with": ["elemental Te", "solid Ba₂P₂Se₆ from the Materials Project"]}, "capture_of_a_carrier": {"charge_before": -1, "captures": "hole", "zero_phonon_line_eV": 0.93, "relaxation_energy_eV": 0.33, "mean_phonon_energy_meV": 16, "huang_rhys_factor": 21.4, "classical_barrier_to_nonradiative_capture_eV": 0.27, "emission_peak_if_radiative_eV": 0.6, "emission_width_at_300_K_eV": 0.31}}, "structure": {"cell": {"a": 16.564, "b": 6.498, "c": 7.095}, "sites": [["Ba", "4c", 0.1621, 0.25, 0.1003], ["P", "4c", 0.0967, 0.25, 0.6659], ["P", "4c", 0.3785, 0.25, 0.1206], ["P", "8d", 0.0651, 0.0063, 0.4619], ["Te", "4c", 0.2473, 0.25, 0.5952], ["Te", "4c", 0.4373, 0.25, 0.4404]], "relaxed_in": "r²SCAN+rVV10", "starting_structure": "a measured one from the Crystallography Open Database"}, "ground_state": {"method": "r²SCAN+rVV10", "program": "our DFT code", "energy_above_hull_meV_per_atom": 0, "magnetic_order": "none"}, "notes_on_the_results": {"notes": ["Aligned by the mean electrostatic potential, HSE06's valence-band top lies 0.24 eV below r²SCAN+rVV10's, and its conduction-band bottom 0.16 eV above r²SCAN+rVV10's, whose gap is 1.30 eV with the supercell's settings. These values leave out spin–orbit coupling, which narrows the ground state's gap by 0.04 eV. Unless it is said below, a deep level stays put while those edges move, so its depth changes by that edge's shift.", "The level (+1/−1) takes more than one electron at once, but there the charge 0 lies 0.05 eV higher, so near that a negative U isn't shown.", "At a charge of +1, it has 2 P at 2.31 Å, where P had 2 P at 2.21 Å and 1 Te at 2.54 Å (of which 1 Te is now 3.04 Å away). At a charge of −1, it has 1 P at 2.24 Å, where P had 2 P at 2.21 Å and 1 Te at 2.54 Å (of which 1 P is now 3.20 Å away and 1 Te is now 2.78 Å away), and lies 0.3 Å off the site, and one P atom has moved 0.8 Å away from the defect's site.", "At a charge of −1 the defect can capture a hole from the valence-band top, which frees 0.93 eV. The atoms then move, by 3.8 amu^½ Å in mass-weighted distance, and give 0.33 eV to phonons, so the emission peaks at 0.60 eV. Of that relaxation, 0.04 eV is the correction for the cell's size, mostly for the ions' polarisation beyond it. The motion and its forces are only those within the cell. By the forces that set off that motion, the phonons' mean energy is 16 meV, and so the Huang–Rhys factor is 21. That makes the band 0.17 eV wide at half its height in the cold, and 0.31 eV at 300 K. The two states' parabolas cross 0.27 eV up, which is the classical barrier to capture without light. Any error in HSE06's gap passes into these energies. This capture is at the level (0/−1), 0.93 eV above the valence-band top and 0.77 eV below the conduction-band bottom. That isn't among the levels above, since the state at a charge of 0 misses being stable by 0.05 eV where it comes nearest. In that state, with one unpaired electron and 69% of the atoms' spin on one P and one Se, it has 2 P at 2.26 to 2.74 Å, where P had 2 P at 2.21 Å and 1 Te at 2.54 Å (of which 1 Te is now 2.88 Å away). Stiff modes rule the phonons' mean energy, so the Huang–Rhys factor is a lower bound. In our tests in GaN, this method's emission peaks were 0.15 to 0.9 eV too low."], "on_the_method": {"known_error": "Twenty donors' levels were 0.15 eV from measured ones on average, but the seven deeper than 0.1 eV were 0.4 off and the worst 1.4; formation energies were 0.5 eV off for Schottky and Frenkel pairs, nearly all in halides, and a like calculation of neutral oxygen vacancies was 0.8 eV off."}}, "run_times": {"this_property": ["Our DFT code, r²SCAN single point (28 atoms, 18 k-points): 19 s on 4 vCPUs (AMD EPYC).", "Our DFT code, r²SCAN single point (28 atoms, 60 k-points): 16 s on 16 vCPUs (AMD EPYC).", "Our DFT code, r²SCAN single point with band energies, 3 runs (28 atoms, 18 k-points): from 12 s (bands at 11 k-points) to 20 s (bands at 37 k-points) on 16 vCPUs, summing to 47 s.", "Our DFT code, HSE06 single point with band energies (28 atoms, 18 k-points, bands at 3 k-points): 4.2 min on 32 vCPUs (Intel Xeon).", "Our DFT code, r²SCAN single point with band energies (28 atoms, 24 k-points, bands at 4 k-points): 15 s on 16 vCPUs (Intel Xeon).", "Our DFT code, r²SCAN DFPT Γ-point phonons, permittivity and Born charges with their ground state (28 atoms, 32 k-points, further k-points of its own for the field's response): 5.5 min on 16 vCPUs (Intel Xeon).", "pydefect, finite-size charge corrections, 13 runs: 2 to 3 s each on 4 vCPUs (AMD EPYC), summing to 32 s.", "Its runs, timed or not, include those on the perfect crystal, and any on an element, but not those behind its hull of competing phases."]}}